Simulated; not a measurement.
{"formula": "Ta", "space_group": "Im-3m", "property": "dilute substitutional solute", "of": {"solute": "W"}, "method": {"name": "r²SCAN supercell, relaxed in a fixed cell and corrected for its strain", "program": "dft", "known_error": "In pure non-magnetic metals, plain r²SCAN missed 22 measured heats of solution by 0.13 eV on average and up to 0.5, 32 changes of volume by 0.6 Å³ and up to 3.8, with transition metals' the worst, and 18 bindings with a vacancy by 0.07 eV and up to 0.2, and all three heats at saturation were 0.3 to 0.7 eV too high."}, "notes": ["One atom of W took the place of one of Ta in a supercell of 54 atoms that repeats every 9.9 Å, and the atoms were relaxed in the fixed cell.", "No site between the atoms was calculated. Each relaxation kept its starting symmetry, so a lower form with less would have been missed. Zero-point motion and the entropy of vibrations are left out.", "The values leave out spin–orbit coupling.", "The remaining notes are on the crystal's structure and ground state.", "A real form can lie above another if it is made at high pressure or temperature. DFT can also misrank two forms, as r²SCAN puts rutile above anatase, and hcp Co above bcc."], "caution": "The crystal's structure or ground state is in some doubt; see the notes after the results.", "structure": {"cell": {"a": 3.305}, "sites": [["Ta", "2a", 0, 0, 0]], "relaxed_in": "r²SCAN", "starting_structure": "a measured one from the Crystallography Open Database"}, "values": {"replaces": "Ta", "heat_of_solution_from_its_element_eV": -0.23, "heat_of_solution_at_saturation_eV": 0.02, "change_of_volume_Å3_per_solute_atom": -2.5, "strongest_binding_with_a_neighbouring_vacancy_eV": 0.04}, "ground_state": {"method": "r²SCAN", "program": "dft", "energy_above_hull_meV_per_atom": 9, "magnetic_order": "none"}, "notes_on_the_results": {"notes": ["Its heat of solution is −0.23 eV, counted from bcc W (space group Im-3m), so dissolving it gives off heat. At saturation the heat is 0.02 eV, with a chemical potential, counted from the element at 0 K, of −0.26 eV for W, in equilibrium with solid Ta₄W from Alexandria. With little or no cost even then, it may dissolve far beyond the dilute limit, or form a compound that isn't listed.", "Relaxing moves the nearest atoms: 14 Ta by 0.02 Å inwards on average. By the cell's stress and the host's bulk modulus, each atom of W would shrink the crystal by 2.5 Å³, or 14% of a mean atom's volume. The W has next to no moment.", "Its binding energy with a vacancy of Ta at 3.30 Å is 0.04 eV, so they attract. There the W moves 0.04 Å away from the empty site. With other neighbours it is −0.31 eV for Ta at 2.86 Å. Each is counted from the solute and the vacancy in cells of their own, with every cell corrected for its strain.", "The remaining notes are on the crystal's structure and ground state.", "The crystal lies 9 meV per atom above another structure of this formula, a measured one (COD 2105715) in space group P-42_1m."]}, "run_times": {"this_property": ["Choice of a supercell: 4 s on 16 vCPUs (Intel Xeon).", "r²SCAN single point, 3 runs (1 atom, 6,912 k-points): 4 to 5 s each on 4 vCPUs (AMD EPYC), summing to 14 s.", "r²SCAN single point, 8 runs: from 24 s (53 atoms, 3×3×3 k-mesh, spin-polarised) to 92 s (53 atoms, 128 k-points) on 16 vCPUs (AMD EPYC), summing to 6.5 min.", "r²SCAN relaxation in a fixed cell, 8 runs (3×3×3 k-mesh): from 13 s (54 atoms, 3 steps) to 79 s (54 atoms, 4 steps) on 16 vCPUs, summing to 5.2 min.", "Together these used 3.2 vCPU-hours.", "Its runs, timed or not, include those on the perfect crystal, but not any shared ones behind its elements' energies and its competing phases."]}}